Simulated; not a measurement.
{"formula": "AlTaW2O8", "space_group": "P2/c", "property": "a calculation that gave no result", "of": {"calculation": "magnetocrystalline anisotropy", "settings": {"functional": "r2SCAN", "self-consistent": false}}, "method": {"name": "magnetocrystalline anisotropy, for the crystal as relaxed in r²SCAN+U (U = 3 eV on W)", "program": "dft"}, "notes": ["The remaining notes are on the crystal's structure and ground state.", "The gap in r²SCAN+U may be too narrow, but a U on Mo or W can also open a gap in a crystal that is really a metal.", "The magnetic orders were compared without spin–orbit coupling, which is strong on W, and can change which is lowest.", "r²SCAN+U can choose the wrong magnetic order, or give one to a crystal that really has none."], "caution": "The crystal's structure or ground state is in some doubt; see the notes after the results.", "structure": {"cell": {"a": 5.075, "b": 5.56, "c": 10.633, "beta": 119.67}, "sites": [["Al", "2e", 0, 0.1653, 0.25], ["Ta", "2f", 0.5, 0.8631, 0.25], ["W", "4g", 0.2423, 0.3507, 0.9976], ["O", "4g", 0.0223, 0.3799, 0.1205], ["O", "4g", 0.0512, 0.1028, 0.6372], ["O", "4g", 0.4288, 0.133, 0.3581], ["O", "4g", 0.4809, 0.3679, 0.8815]], "relaxed_in": "r²SCAN+U (U = 3 eV on W)", "starting_structure": "a calculated one from the Alexandria database"}, "ground_state": {"method": "r²SCAN+U", "program": "dft", "energy_above_hull_meV_per_atom": 53, "magnetic_order": "antiferromagnetic"}, "notes_on_the_results": {"notes": ["The anisotropy is not settled, since second variation couldn't be solved, and self-consistent runs alone aren't made for an order of so low a symmetry. The finest k-mesh has 75 points, with a smearing of 0.05 eV.", "The remaining notes are on the crystal's structure and ground state.", "Learned potentials relaxed some other structures of this formula and put them higher, and DFT didn't calculate them, so one may still be lower.", "A U works against bonds between atoms of Mo or W, and favours moments in their place. In this crystal, atoms of Mo or W have moments, and their polyhedra share edges or faces. Not all such neighbours really bond. But if these do, their moments, their couplings and the gap may be false, and a form with shorter bonds may be more stable. An oxide may also seem much more stable than it is: of 36 with such moments, the U lowered the energy above the hull in 28, and by over 100 meV per atom in 11."]}, "run_times": {"this_calculation": ["r²SCAN single point with force-theorem magnetic anisotropy, stopped by an error (24 atoms, 40 k-points, spin-polarised): 60 s on 16 vCPUs (AMD EPYC).", "r²SCAN single point (24 atoms, 40 k-points, spin-polarised): 76 s on 4 vCPUs (AMD EPYC).", "r²SCAN single point (24 atoms, 75 k-points, spin-polarised): 47 s on 16 vCPUs (AMD EPYC).", "pymatgen, Ewald sums of magnetic dipoles: 1 s on 4 vCPUs (AMD EPYC).", "Together these used 34 vCPU-minutes."]}}